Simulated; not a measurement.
{"molecule": "NiH(acac)", "what": "How (acetylacetonato)hydridonickel ionises, takes up an electron and breaks into ions, in the gas", "formula": "C5H8NiO2", "ligands": {"acac": "acetylacetonato"}, "about": "Each species is calculated as one molecule in vacuum, in its lowest form found. Molecules are chosen to fill series, and some have never been made.", "series": ["The ions of MH(acac), in the gas", "The ions of Ni(acac)X, in the gas", "The ions of NiHX, in the gas", "The ions of NiH₂₋ₙ(acac)ₙ, in the gas", "Ions by the loss of H from MH(acac), in the gas", "Ions by the loss of X from Ni(acac)X, in the gas", "Ions by the loss of H from NiHX, in the gas", "Ions by the loss of acac from MH(acac), in the gas", "Ions by the loss of acac from Ni(acac)X, in the gas", "Ions by the loss of X from NiHX, in the gas"], "method": {"program": "PySCF 2.15.1, with density fitting. Our own code converges most of its orbitals, by direct minimisation, moves the atoms, and does some of its sums in a faster order.", "structures": "Relaxed in ωB97X-D3(BJ) and def2-TZVP (def2-SVP on C and H past 12 atoms), with core potentials beyond Kr, and with diffuse s and p functions for an anion. Differences of its forces gave the harmonic vibrations. Hirshfeld's charges and spins rest on spherical, spin-restricted Hartree–Fock atoms in their ground configurations, with fractional fillings.", "search": "A neutral's shapes, conformers and spins were searched with the learned potential OrbMol-v2, and then with DFT. Each ion was relaxed in its likely spins, first in def2-SVP, from the neutral's structure, from forms that the potential proposed and, with up to 8 atoms, from stretched and bent ones. It's the lowest form that any start reached, even if its bonds changed. Other isomers weren't searched for, and may lie lower.", "energies": "Differences of single points on those structures, with all electrons and scalar relativity (X2C), in x2c-TZVPPall with diffuse s, p and d functions (on H, x2c-TZVPall with a diffuse s). Each electronic state is the lowest found in ωB97X-D3(BJ), and the other methods start from it. Open shells are unrestricted, and so is a singlet where that was found to lower it. The main method is ωB97M-V, whose VV10 term is added after convergence, and B2GP-PLYP is a double hybrid. Each species has the spin that is lowest in ωB97M-V, unless all three other functionals put another lower. PBE0, and r²SCAN more so, tend to spread a hole or an extra electron too widely, which makes such ions too stable. An anion counts only if it holds its electron, in ωB97M-V and at its own structure, since the energy of one that doesn't depends on the basis.", "shared_terms": "Every method's value includes the same spin–orbit shift, from two-component X2C with Boettger's screening, in a split-valence basis, with 30% exact and 70% non-collinear Slater exchange, whose spin part is scaled where a transition metal's spin would otherwise change. In tests that scaling itself lowered a state by up to 0.14 eV (2% of an ionisation energy), and which states had it isn't recorded. The shift can also miss much of a degenerate level's lowering, which matters most in small radicals of heavy metals. Adiabatic values and thresholds are for 0 K, with the same unscaled zero-point energies. Vertical ones have none. An affinity is positive where the anion lies below the neutral.", "neutrals_whose_search_was_refined_in_PBE0-D3(BJ)_in_dft": ["NiH(acac)", "Ni(acac)", "acac"]}, "checks_against_measurements": ["On 24 measured vertical ionisation energies of transition metals' compounds (d⁰ and d¹⁰ halides and oxides, metallocenes and two carbonyls), ωB97M-V is off by a mean of 0.22 eV (2.3%), which passes the limit of 5% that was set beforehand, as do its trends. It had no case like this one, so this counts as unchecked.", "On 23 measured adiabatic ionisation energies of transition metals' compounds (small oxides, carbonyls, Cp compounds and three monofluorides), ωB97M-V is off by a mean of 0.22 eV (2.9%), which passes the limit of 5% that was set beforehand, as do its trends. It had no case like this one, so this counts as unchecked.", "On 36 measured adiabatic electron affinities of transition metals' compounds (mostly oxides and carbonyls, with only two halides), ωB97M-V is off by a mean of 0.20 eV (9.8%), which passes the limit of 12% that was set beforehand, as do its trends. It had no case like this one, so this counts as unchecked.", "On 14 measured vertical detachment energies (two thirds of them of metal halides' closed-shell anions), ωB97M-V is off by a mean of 0.13 eV (2.7%), but that is too few to judge. It gave no value for 1 more. Its mean signed error is -2.0%, and its largest is 0.22 eV. Its differences between related molecules are 17% off, and 5 of the 5 that are clearly not zero have the right sign. The other methods' mean errors are PBE0-D3(BJ) 11.1% on 14, r²SCAN-D4 15.0% on 14, B2GP-PLYP-D3(BJ) 5.4% on 14, CCSD(T) 1.2% on 14.", "On 16 measured thresholds of dissociative ionisation (of halomethanes, three hydrides and three carbonyls), ωB97M-V is off by a mean of 0.25 eV (2.1%), which passes the limit of 3% that was set beforehand, as do its trends. It had no case like this one, so this counts as unchecked.", "Vertical affinities and the other thresholds have no check of their own."], "check_of_the_search": "120 of these molecules, of up to 25 atoms, were drawn at random and calculated again from other starts, with twice the search. Of 63 main-group ones, 59 kept their ionisation energies and adiabatic affinity within 0.05 eV (about 0.5% of an ionisation energy), and in 1 a value changed by over 0.2 eV or only one search found the ion. Of 57 with a transition metal, 54 kept their ionisation energies and adiabatic affinity within 0.05 eV (about 0.5% of an ionisation energy), and in none a value changed by over 0.2 eV or only one search found the ion.", "check_in_a_second_code": "Psi4 1.11 repeated ωB97M-V's single points for 56 small molecules drawn at random, from its own first guess and with no search for the electronic state. Of 99 adiabatic ionisation energies and affinities, 88 agree within 0.02 eV (about 0.2% of an ionisation energy, or 1% of an affinity), and 9 differ by over 0.1 eV. In 8 of those Psi4's total energies are the higher, as they would be if it stopped in a higher state. The median difference is 0.3 meV. ", "doubts": ["Some of these results are doubtful; see the notes after them."], "ionisation": {"vertical_ionisation_energy": {"eV": {"ωB97M-V": 8.81, "PBE0-D3(BJ)": 8.63, "r²SCAN-D4": 8.42, "B2GP-PLYP-D3(BJ)": 8.91}, "agreement": "They agree on its sign, and span 0.49 eV (6% of ωB97M-V's).", "of_which_eV": {"spin–orbit": 0.0}}, "adiabatic_ionisation_energy": {"eV": {"ωB97M-V": 8.37, "PBE0-D3(BJ)": 8.25, "r²SCAN-D4": 7.91, "B2GP-PLYP-D3(BJ)": 8.55}, "agreement": "They agree on its sign, and span 0.64 eV (8% of ωB97M-V's).", "of_which_eV": {"zero-point": 0.03, "spin–orbit": 0.0}}, "the_ion's_relaxation_from_the_neutral's_structure_in_ωB97M-V_eV": -0.47, "the_orbital_that_is_emptied_in_ωB97M-V": {"percent_on": {"C 2p": 55, "O 2p": 34, "H 1s": 4}, "rms_radius_Å": 1.9, "without_that_electron_it_is_a": "doublet"}}, "attachment": {"vertical_electron_affinity": {"eV": {"ωB97M-V": 0.72, "PBE0-D3(BJ)": 0.71, "r²SCAN-D4": 0.87, "B2GP-PLYP-D3(BJ)": 1.33}, "agreement": "They agree on its sign, and span 0.62 eV (86% of ωB97M-V's).", "of_which_eV": {"spin–orbit": 0.0}}, "adiabatic_electron_affinity": {"eV": {"ωB97M-V": 1.25, "PBE0-D3(BJ)": 1.17, "r²SCAN-D4": 1.18, "B2GP-PLYP-D3(BJ)": 1.74}, "agreement": "They agree on its sign, and span 0.57 eV (46% of ωB97M-V's).", "of_which_eV": {"zero-point": 0.08, "spin–orbit": 0.0}}, "anion's_vertical_detachment_energy": {"eV": {"ωB97M-V": 1.48, "PBE0-D3(BJ)": 1.45, "r²SCAN-D4": 1.59, "B2GP-PLYP-D3(BJ)": 1.94}, "agreement": "They agree on its sign, and span 0.49 eV (33% of ωB97M-V's).", "of_which_eV": {"spin–orbit": -0.01}}, "the_ion's_relaxation_from_the_neutral's_structure_in_ωB97M-V_eV": -0.44, "the_extra_electron's_orbital_in_the_relaxed_anion_in_ωB97M-V": {"percent_on": {"Ni 3d": 85, "Ni 4s": 13}, "rms_radius_Å": 1.0, "without_that_electron_it_is_a": "triplet"}}, "breaking": {"a_threshold_is": "The least energy that an electron has to bring, for two parts at rest in their lowest forms. An ion can appear later than that, since no barrier or rate of breaking is calculated, and attachment happens only at the molecule's resonances, which aren't calculated either. A negative threshold means that the step gives out energy. To break a bond into neutrals or an ion pair, an electron usually has to excite the molecule first, which can take several eV more than the energy given. Only the breaks that are listed were calculated, and another, such as one within a ligand or the loss of H2 or HX, may need less.", "breaks": [{"parts": [{"species": "Ni(acac)", "name": "(acetylacetonato)nickel", "spins": {"Ni(acac)": "doublet", "Ni(acac)⁺": "triplet", "Ni(acac)⁻": "triplet"}, "in_ωB97M-V_eV": {"adiabatic ionisation energy": 7.24, "adiabatic electron affinity": 0.23}}, {"species": "H", "name": "hydrogen atom", "spins": {"H": "doublet", "H⁺": "singlet", "H⁻": "singlet"}, "in_ωB97M-V_eV": {"adiabatic ionisation energy": 13.45, "adiabatic electron affinity": 0.76}}], "thresholds": [{"bond dissociation energy at 0 K": "NiH(acac) → Ni(acac) + H", "eV": {"ωB97M-V": 2.37, "PBE0-D3(BJ)": 2.33, "r²SCAN-D4": 2.53, "B2GP-PLYP-D3(BJ)": 1.79}, "agreement": "They agree on its sign, and span 0.74 eV (31% of ωB97M-V's).", "of_which_eV": {"zero-point": -0.16, "spin–orbit": 0.0}}, {"dissociative ionisation": "e⁻ + NiH(acac) → Ni(acac)⁺ + H + 2 e⁻", "eV": {"ωB97M-V": 9.61, "PBE0-D3(BJ)": 9.47, "r²SCAN-D4": 9.63, "B2GP-PLYP-D3(BJ)": 9.5}, "agreement": "They agree on its sign, and span 0.16 eV (2% of ωB97M-V's).", "of_which_eV": {"zero-point": -0.16, "spin–orbit": -0.01}, "dissociation_energy_of_NiH(acac)⁺_into_these_in_ωB97M-V_eV": 1.24}, {"dissociative ionisation": "e⁻ + NiH(acac) → Ni(acac) + H⁺ + 2 e⁻", "eV": {"ωB97M-V": 15.82, "PBE0-D3(BJ)": 15.97, "r²SCAN-D4": 16.14, "B2GP-PLYP-D3(BJ)": 15.37}, "agreement": "They agree on its sign, and span 0.77 eV (5% of ωB97M-V's).", "of_which_eV": {"zero-point": -0.16, "spin–orbit": 0.0}, "dissociation_energy_of_NiH(acac)⁺_into_these_in_ωB97M-V_eV": 7.45}, {"dissociative attachment": "e⁻ + NiH(acac) → Ni(acac)⁻ + H", "eV": {"ωB97M-V": 2.14, "PBE0-D3(BJ)": 1.97, "r²SCAN-D4": 2.02, "B2GP-PLYP-D3(BJ)": 1.53}, "agreement": "They agree on its sign, and span 0.61 eV (29% of ωB97M-V's).", "of_which_eV": {"zero-point": -0.2, "spin–orbit": 0.0}, "dissociation_energy_of_NiH(acac)⁻_into_these_in_ωB97M-V_eV": 3.39}, {"dissociative attachment": "e⁻ + NiH(acac) → Ni(acac) + H⁻", "eV": {"ωB97M-V": 1.61, "PBE0-D3(BJ)": 1.75, "r²SCAN-D4": 1.85, "B2GP-PLYP-D3(BJ)": 1.28}, "agreement": "They agree on its sign, and span 0.57 eV (35% of ωB97M-V's).", "of_which_eV": {"zero-point": -0.16, "spin–orbit": 0.0}, "dissociation_energy_of_NiH(acac)⁻_into_these_in_ωB97M-V_eV": 2.86}, {"ion pair": "e⁻ + NiH(acac) → Ni(acac)⁺ + H⁻ + e⁻", "eV": {"ωB97M-V": 8.85, "PBE0-D3(BJ)": 8.88, "r²SCAN-D4": 8.95, "B2GP-PLYP-D3(BJ)": 8.99}, "agreement": "They agree on its sign, and span 0.14 eV (2% of ωB97M-V's).", "of_which_eV": {"zero-point": -0.16, "spin–orbit": -0.01}}]}, {"parts": [{"species": "NiH", "name": "nickel monohydride", "spins": {"NiH": "doublet", "NiH⁺": "triplet", "NiH⁻": "triplet"}, "in_ωB97M-V_eV": {"adiabatic ionisation energy": 8.58, "adiabatic electron affinity": 0.34}}, {"species": "acac", "name": "the neutral radical of the acetylacetonato ligand", "spins": {"acac": "doublet", "acac⁺": "singlet", "acac⁻": "singlet"}, "in_ωB97M-V_eV": {"adiabatic ionisation energy, to acac⁺ (rearranged)": 8.28, "adiabatic electron affinity": 2.71}, "notes": ["acac⁺ has 1 new O–C contact at a bonding distance (1.54 Å).", "In the search's def2-SVP, the lowest form with the neutral's bonds is a triplet 1.3 eV higher, which may not be a minimum."]}], "thresholds": [{"bond dissociation energy at 0 K": "NiH(acac) → NiH + acac", "eV": {"ωB97M-V": 3.45, "PBE0-D3(BJ)": 3.55, "r²SCAN-D4": 3.85, "B2GP-PLYP-D3(BJ)": 4.03}, "agreement": "They agree on its sign, and span 0.58 eV (17% of ωB97M-V's).", "of_which_eV": {"zero-point": -0.15, "spin–orbit": -0.01}}, {"dissociative ionisation": "e⁻ + NiH(acac) → NiH⁺ + acac + 2 e⁻", "eV": {"ωB97M-V": 12.03, "PBE0-D3(BJ)": 12.05, "r²SCAN-D4": 12.39, "B2GP-PLYP-D3(BJ)": 12.17}, "agreement": "They agree on its sign, and span 0.36 eV (3% of ωB97M-V's).", "of_which_eV": {"zero-point": -0.15, "spin–orbit": -0.01}, "dissociation_energy_of_NiH(acac)⁺_into_these_in_ωB97M-V_eV": 3.66}, {"dissociative ionisation": "e⁻ + NiH(acac) → NiH + acac⁺ (rearranged) + 2 e⁻", "eV": {"ωB97M-V": 11.73, "PBE0-D3(BJ)": 11.92, "r²SCAN-D4": 12.27, "B2GP-PLYP-D3(BJ)": 12.34}, "agreement": "They agree on its sign, and span 0.61 eV (5% of ωB97M-V's).", "of_which_eV": {"zero-point": -0.13, "spin–orbit": -0.01}, "dissociation_energy_of_NiH(acac)⁺_into_these_in_ωB97M-V_eV": 3.36}, {"dissociative attachment": "e⁻ + NiH(acac) → NiH⁻ + acac", "eV": {"ωB97M-V": 3.1, "PBE0-D3(BJ)": 3.08, "r²SCAN-D4": 3.24, "B2GP-PLYP-D3(BJ)": 3.65}, "agreement": "They agree on its sign, and span 0.57 eV (18% of ωB97M-V's).", "of_which_eV": {"zero-point": -0.18, "spin–orbit": -0.02}, "dissociation_energy_of_NiH(acac)⁻_into_these_in_ωB97M-V_eV": 4.35}, {"dissociative attachment": "e⁻ + NiH(acac) → NiH + acac⁻", "eV": {"ωB97M-V": 0.73, "PBE0-D3(BJ)": 0.87, "r²SCAN-D4": 1.14, "B2GP-PLYP-D3(BJ)": 1.22}, "agreement": "They agree on its sign, and span 0.49 eV (67% of ωB97M-V's).", "of_which_eV": {"zero-point": -0.15, "spin–orbit": -0.01}, "dissociation_energy_of_NiH(acac)⁻_into_these_in_ωB97M-V_eV": 1.98}, {"ion pair": "e⁻ + NiH(acac) → NiH⁺ + acac⁻ + e⁻", "eV": {"ωB97M-V": 9.32, "PBE0-D3(BJ)": 9.36, "r²SCAN-D4": 9.68, "B2GP-PLYP-D3(BJ)": 9.36}, "agreement": "They agree on its sign, and span 0.36 eV (4% of ωB97M-V's).", "of_which_eV": {"zero-point": -0.14, "spin–orbit": -0.01}}]}], "notes": ["In ωB97M-V the lowest dissociative ionisation here is e⁻ + NiH(acac) → Ni(acac)⁺ + H + 2 e⁻, at 9.61 eV. It's the lowest in the other methods too.", "In ωB97M-V the lowest dissociative attachment here is e⁻ + NiH(acac) → NiH + acac⁻, at 0.73 eV. It's the lowest in the other methods too."]}, "structures": [{"species": "NiH(acac)", "spin": "triplet", "⟨S²⟩_in_ωB97M-V": 2.01, "spins_relaxed": ["singlet", "triplet"], "electronic_energies_of_other_low_spins_over_this_one_eV": {"singlet": {"ωB97M-V": 0.32, "PBE0-D3(BJ)": 0.35, "r²SCAN-D4": 0.31, "B2GP-PLYP-D3(BJ)": 0.45, "note": "This is a mixture of spins (⟨S²⟩ is 0.63 in ωB97M-V), so the pure singlet's gap may differ much."}}, "in_ωB97X-D3(BJ)": {"parts": [{"part": "Ni", "count": 1, "Hirshfeld_charge_e": 0.32, "Hirshfeld_spin": 1.73}, {"part": "H", "count": 1, "distances_Å": {"Ni–H": 1.535}, "Hirshfeld_charge_e": -0.15, "Hirshfeld_spin": 0.11}, {"part": "acac", "count": 1, "distances_Å": {"Ni–O": [1.906, 1.906]}, "Hirshfeld_charge_e": -0.17, "Hirshfeld_spin": 0.17}], "angles_degrees": {"H–Ni–O": [122], "O–Ni–O": [97]}, "zero_point_energy_eV": 3.254, "atoms_Å": "Ni 0.000 0.000 0.000; H -0.283 1.492 0.222; C 1.017 -2.799 2.941; C 1.100 -1.974 1.681; O 0.087 -1.233 1.451; C 2.237 -2.075 0.857; C 2.401 -1.423 -0.378; C 3.634 -1.692 -1.206; O 1.571 -0.603 -0.896; H 0.891 -2.122 3.800; H 1.904 -3.426 3.095; H 0.120 -3.434 2.893; H 3.030 -2.751 1.177; H 4.158 -0.740 -1.381; H 3.325 -2.080 -2.188; H 4.317 -2.405 -0.727"}}, {"species": "NiH(acac)⁺", "spin": "doublet", "⟨S²⟩_in_ωB97M-V": 0.81, "spins_relaxed": ["doublet", "quartet"], "electronic_energies_of_other_low_spins_over_this_one_eV": {"quartet": {"ωB97M-V": 0.16, "PBE0-D3(BJ)": 0.26, "r²SCAN-D4": 0.61, "B2GP-PLYP-D3(BJ)": 0.05}}, "starts_relaxed": {"by the learned potential": 44, "by DFT": 5}, "in_ωB97X-D3(BJ)": {"parts": [{"part": "Ni", "count": 1, "Hirshfeld_charge_e": 0.62, "Hirshfeld_spin": 0.93}, {"part": "H", "count": 1, "distances_Å": {"Ni–H": 1.409}, "Hirshfeld_charge_e": 0.1, "Hirshfeld_spin": -0.11}, {"part": "acac", "count": 1, "distances_Å": {"Ni–O": [1.793, 1.794]}, "Hirshfeld_charge_e": 0.28, "Hirshfeld_spin": 0.18}], "angles_degrees": {"H–Ni–O": [91], "O–Ni–O": [108]}, "zero_point_energy_eV": 3.282, "atoms_Å": "Ni 0.000 0.000 0.000; H -0.724 1.099 -0.504; C 2.535 2.691 1.598; C 1.385 1.748 1.442; O 1.419 1.040 0.349; C 0.382 1.652 2.421; C -0.736 0.800 2.423; C -1.708 0.797 3.560; O -1.017 -0.050 1.477; H 3.477 2.130 1.499; H 2.512 3.213 2.562; H 2.505 3.427 0.778; H 0.488 2.307 3.285; H -1.813 -0.231 3.941; H -1.395 1.465 4.371; H -2.696 1.107 3.184"}}, {"species": "NiH(acac)⁻", "spin": "doublet", "⟨S²⟩_in_ωB97M-V": 0.76, "spins_relaxed": ["doublet", "quartet"], "starts_relaxed": {"by the learned potential": 24, "by DFT": 3}, "in_ωB97X-D3(BJ)": {"parts": [{"part": "Ni", "count": 1, "Hirshfeld_charge_e": -0.19, "Hirshfeld_spin": 0.97}, {"part": "H", "count": 1, "distances_Å": {"Ni–H": 1.608}, "Hirshfeld_charge_e": -0.27, "Hirshfeld_spin": 0.01}, {"part": "acac", "count": 1, "distances_Å": {"Ni–O": [2.024, 2.036]}, "Hirshfeld_charge_e": -0.54, "Hirshfeld_spin": 0.03}], "angles_degrees": {"H–Ni–O": [131, 140], "O–Ni–O": [89]}, "zero_point_energy_eV": 3.17, "atoms_Å": "Ni 0.000 0.000 0.000; H -0.978 1.195 -0.447; C 0.995 -3.144 2.816; C 1.105 -2.240 1.592; O 0.203 -1.374 1.472; C 2.191 -2.442 0.707; C 2.409 -1.672 -0.462; C 3.623 -2.003 -1.324; O 1.692 -0.727 -0.870; H 1.003 -2.520 3.724; H 1.807 -3.884 2.877; H 0.027 -3.670 2.787; H 2.902 -3.238 0.939; H 4.257 -1.106 -1.409; H 3.281 -2.260 -2.339; H 4.221 -2.834 -0.921"}}], "notes_on_the_results": {"doubts": ["In the reference determinant of B2GP-PLYP-D3(BJ), NiH(acac)⁺ is a mixture of spins (⟨S²⟩ is 1.31, against 0.75 for a pure doublet), which makes B2GP-PLYP-D3(BJ) less sure.", "In the reference determinant of B2GP-PLYP-D3(BJ), NiH is a mixture of spins (⟨S²⟩ is 1.41, against 0.75 for a pure doublet), which makes B2GP-PLYP-D3(BJ) less sure.", "The methods disagree on the spin of NiH⁻: the singlet is lower in B2GP-PLYP-D3(BJ), by up to 0.58 eV. The relaxed NiH⁻ is taken as the triplet in every method.", "In ωB97M-V, NiH(acac)⁺ at the neutral's structure is a mixture of spins (⟨S²⟩ is 1.67, against 0.75 for a pure doublet), and no energy is corrected for that."]}, "run_times": ["ωB97X-D3(BJ) relaxations of a neutral species, with its vibrations, and its single points in four functionals and with spin–orbit coupling, and its ions at that structure, its Hartree–Fock orbitals and its dipole in small fields, in PySCF, 3 runs (14 to 16 atoms): 653 to 2,225 s each on 8 vCPUs (AMD EPYC, Intel Xeon).", "search over the ions' shapes, conformers and spins, with the learned potential OrbMol-v2, 3 runs (14 to 16 atoms): 94 to 151 s each on 4 vCPUs (AMD EPYC).", "ωB97X-D3(BJ) relaxations of a cation, with its vibrations, and its single points in four functionals and with spin–orbit coupling, in PySCF, 3 runs (14 to 16 atoms): 431 to 1,727 s each on 8 vCPUs (AMD EPYC).", "ωB97X-D3(BJ) relaxations of an anion, with its vibrations, and its single points in four functionals and with spin–orbit coupling, in PySCF, 3 runs (14 to 16 atoms): 517 to 2,385 s each on 8 vCPUs (Intel Xeon).", "ωB97X-D3(BJ) relaxations of a neutral species, with its vibrations, and its single points in four functionals and with spin–orbit coupling, and its ions at that structure, its Hartree–Fock orbitals and its dipole in small fields, in PySCF, 2 runs (1 to 2 atoms): 6 to 129 s each on 4 vCPUs (AMD EPYC).", "ωB97X-D3(BJ) relaxations of a cation, with its vibrations, and its single points in four functionals and with spin–orbit coupling, in PySCF, 2 runs (1 to 2 atoms): 4 to 85 s each on 4 vCPUs (AMD EPYC, Intel Xeon).", "ωB97X-D3(BJ) relaxations of an anion, with its vibrations, and its single points in four functionals and with spin–orbit coupling, in PySCF, 2 runs (1 to 2 atoms): 4 to 106 s each on 4 vCPUs (AMD EPYC).", "search over shapes, conformers and spins, with the learned potential OrbMol-v2 (2 atoms): 8 s on 4 vCPUs (Intel Xeon)."]}